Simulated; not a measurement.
{"series": "On InF₃(01-12), one In atom takes one Me₂amd after another", "what_changes": "their number", "about": "These values are gathered from the members' own records, and the series may have further members that aren't given here. A pair of members is compared in the methods that have both. The methods disagree on it if two put it in opposite orders, each by more than any stated margin, and it's otherwise too close to tell if one is within that margin. Signs are counted likewise. A percentage is null where the mean size is within the margin. Agreement between methods doesn't show that they're right.", "quantities": [{"quantity": "the energy to take up the last ligand from its acid, in eV", "methods_and_checks": ["A model of a step in thermal atomic layer etching. Materials and reagents are varied systematically, so this pair needn't be a known or workable etch. Each value is the energy of its equation's right side less the left, so a large positive one is a very unfavourable step. What isn't in square brackets is a gas. Each gas is the one written molecule, though some would condense or form dimers, as those of Al and Ga do strongly. Plane-wave PAW DFT, with no zero-point terms. Learned potentials proposed the structures, r²SCAN+rVV10 converged them, and any other method is a single point on those. RPBE has no dispersion term, so can put a state that dispersion binds, as it does a large adsorbed molecule, far too high. This sort missed our check against the temperatures at which chlorosilanes and TiCl₄ begin to etch fluoride powders, which tests only an order. Over 17 cases, the energy of an atom's whole removal from one flat face in r²SCAN+rVV10 put 28 of 38 like pairs (74%) in the measured order, where the mark was 75% and chance gives 50%. Those cases rest on seven slabs, and no other ligand or sort of surface was tested. With two or more ligands on the atom, one search alone can miss a far lower form. "], "members": [{"member": "1", "note": "[surface] + H(Me₂amd) → [In with 1 Me₂amd] + HF. Me₂amd is N,N'-dimethylacetamidinate.", "r²SCAN+rVV10": -0.74, "HSE06-D3(BJ)": -0.79, "rev-vdW-DF2": -0.74, "RPBE": 0.12, "ωB97M-V": -0.77}, {"member": "2", "note": "[In with 1 Me₂amd] + H(Me₂amd) → [In with 2 Me₂amd] + HF. With 2 Me₂amd, 2 of the surface's own F have gone to new sites, and that state's energy includes this, on which the methods can differ much. Me₂amd is N,N'-dimethylacetamidinate. By a learned potential, the surface with 2 Me₂amd on its In atom and 2 F fewer is metastable by about 1.2 eV.", "r²SCAN+rVV10": 0.93, "HSE06-D3(BJ)": 0.89, "rev-vdW-DF2": 0.86, "RPBE": 2.06}, {"member": "3", "note": "[In with 2 Me₂amd] + H(Me₂amd) → [In with 3 Me₂amd] + HF. With 2 Me₂amd, 2 of the surface's own F have gone to new sites, and that state's energy includes this, on which the methods can differ much. With 3 Me₂amd, the In atom has moved 2.1 Å from its site, and is already partly removed. Me₂amd is N,N'-dimethylacetamidinate. By a learned potential, the surface with 2 Me₂amd on its In atom and 2 F fewer is metastable by about 1.2 eV. Its own record lists a doubt.", "r²SCAN+rVV10": 0.45, "HSE06-D3(BJ)": 0.24, "rev-vdW-DF2": 0.28, "RPBE": 0.95}], "agreement": {"margin": 0.03, "all methods but RPBE": {"on_each_member's_sign": {"agree": 3, "disagree": 0}, "on_each_pair's_order": {"agree": 3, "disagree": 0}}, "all methods": {"on_each_member's_sign": {"agree": 2, "disagree": 1}, "on_each_pair's_order": {"agree": 3, "disagree": 0}}, "HSE06-D3(BJ) against r²SCAN+rVV10": {"on_each_member's_sign": {"agree": 3, "disagree": 0}, "on_each_pair's_order": {"agree": 3, "disagree": 0}, "mean_difference": -0.1, "mean_absolute_difference_as_percent_of_the_mean_size": 14.2, "mean_absolute_difference_in_changes_between_members_as_percent_of_their_mean_size": 10.2}, "rev-vdW-DF2 against r²SCAN+rVV10": {"on_each_member's_sign": {"agree": 3, "disagree": 0}, "on_each_pair's_order": {"agree": 3, "disagree": 0}, "mean_difference": -0.08, "mean_absolute_difference_as_percent_of_the_mean_size": 11.3, "mean_absolute_difference_in_changes_between_members_as_percent_of_their_mean_size": 10.2}, "RPBE against r²SCAN+rVV10": {"on_each_member's_sign": {"agree": 2, "disagree": 1}, "on_each_pair's_order": {"agree": 3, "disagree": 0}, "mean_difference": 0.83, "mean_absolute_difference_as_percent_of_the_mean_size": 117.5, "mean_absolute_difference_in_changes_between_members_as_percent_of_their_mean_size": 37.7}}}, {"quantity": "the energy for the atom to leave with its ligands, in eV", "methods_and_checks": ["A model of a step in thermal atomic layer etching. Materials and reagents are varied systematically, so this pair needn't be a known or workable etch. Each value is the energy of its equation's right side less the left, so a large positive one is a very unfavourable step. What isn't in square brackets is a gas. Each gas is the one written molecule, though some would condense or form dimers, as those of Al and Ga do strongly. Plane-wave PAW DFT, with no zero-point terms. Learned potentials proposed the structures, r²SCAN+rVV10 converged them, and any other method is a single point on those. RPBE has no dispersion term, so can put a state that dispersion binds, as it does a large adsorbed molecule, far too high. This sort missed our check against the temperatures at which chlorosilanes and TiCl₄ begin to etch fluoride powders, which tests only an order. Over 17 cases, the energy of an atom's whole removal from one flat face in r²SCAN+rVV10 put 28 of 38 like pairs (74%) in the measured order, where the mark was 75% and chance gives 50%. Those cases rest on seven slabs, and no other ligand or sort of surface was tested. With two or more ligands on the atom, one search alone can miss a far lower form. "], "members": [{"member": "1", "note": "[In with 1 Me₂amd] → [vacancy] + InF₂(Me₂amd).", "r²SCAN+rVV10": 4.83, "HSE06-D3(BJ)": 4.39, "rev-vdW-DF2": 3.88, "RPBE": 1.86, "ωB97M-V": 4.68}, {"member": "2", "note": "[In with 2 Me₂amd] → [vacancy] + InF(Me₂amd)₂. With 2 Me₂amd, 2 of the surface's own F have gone to new sites, and that state's energy includes this, on which the methods can differ much. By a learned potential, the surface with 2 Me₂amd on its In atom and 2 F fewer is metastable by about 1.2 eV.", "r²SCAN+rVV10": 3.83, "HSE06-D3(BJ)": 3.39, "rev-vdW-DF2": 2.99, "RPBE": -0.01}, {"member": "3", "note": "[In with 3 Me₂amd] → [vacancy] + In(Me₂amd)₃. With 3 Me₂amd, the In atom has moved 2.1 Å from its site, and is already partly removed. By a learned potential, the surface with 3 Me₂amd on its In atom and 3 F fewer is metastable by about 0.9 eV. Its own record lists a doubt.", "r²SCAN+rVV10": 3.61, "HSE06-D3(BJ)": 3.36, "rev-vdW-DF2": 2.96, "RPBE": -0.43, "ωB97M-V": 3.7}], "agreement": {"margin": 0.03, "all methods but RPBE": {"on_each_member's_sign": {"agree": 3, "disagree": 0}, "on_each_pair's_order": {"agree": 2, "disagree": 0, "too_close_to_tell": 1}}, "all methods": {"on_each_member's_sign": {"agree": 1, "disagree": 1, "too_close_to_tell": 1}, "on_each_pair's_order": {"agree": 2, "disagree": 0, "too_close_to_tell": 1}}, "HSE06-D3(BJ) against r²SCAN+rVV10": {"on_each_member's_sign": {"agree": 3, "disagree": 0}, "on_each_pair's_order": {"agree": 2, "disagree": 0, "too_close_to_tell": 1}, "mean_difference": -0.377, "mean_absolute_difference_as_percent_of_the_mean_size": 9.2, "mean_absolute_difference_in_changes_between_members_as_percent_of_their_mean_size": 15.6}, "rev-vdW-DF2 against r²SCAN+rVV10": {"on_each_member's_sign": {"agree": 3, "disagree": 0}, "on_each_pair's_order": {"agree": 2, "disagree": 0, "too_close_to_tell": 1}, "mean_difference": -0.813, "mean_absolute_difference_as_percent_of_the_mean_size": 19.9, "mean_absolute_difference_in_changes_between_members_as_percent_of_their_mean_size": 24.6}, "ωB97M-V against r²SCAN+rVV10": {"on_each_member's_sign": {"agree": 2, "disagree": 0}, "on_each_pair's_order": {"agree": 1, "disagree": 0}, "mean_difference": -0.03, "mean_absolute_difference_as_percent_of_the_mean_size": 2.8, "mean_absolute_difference_in_changes_between_members_as_percent_of_their_mean_size": 19.7}, "RPBE against r²SCAN+rVV10": {"on_each_member's_sign": {"agree": 1, "disagree": 1, "too_close_to_tell": 1}, "on_each_pair's_order": {"agree": 3, "disagree": 0}, "mean_difference": -3.62, "mean_absolute_difference_as_percent_of_the_mean_size": 88.4, "mean_absolute_difference_in_changes_between_members_as_percent_of_their_mean_size": 87.7}}}, {"quantity": "the energy of the whole removal from this site, in eV", "methods_and_checks": ["A model of a step in thermal atomic layer etching. Materials and reagents are varied systematically, so this pair needn't be a known or workable etch. Each value is the energy of its equation's right side less the left, so a large positive one is a very unfavourable step. What isn't in square brackets is a gas. Each gas is the one written molecule, though some would condense or form dimers, as those of Al and Ga do strongly. Plane-wave PAW DFT, with no zero-point terms. Learned potentials proposed the structures, r²SCAN+rVV10 converged them, and any other method is a single point on those. RPBE has no dispersion term, so can put a state that dispersion binds, as it does a large adsorbed molecule, far too high. This sort missed our check against the temperatures at which chlorosilanes and TiCl₄ begin to etch fluoride powders, which tests only an order. Over 17 cases, the energy of an atom's whole removal from one flat face in r²SCAN+rVV10 put 28 of 38 like pairs (74%) in the measured order, where the mark was 75% and chance gives 50%. Those cases rest on seven slabs, and no other ligand or sort of surface was tested. With two or more ligands on the atom, one search alone can miss a far lower form. "], "members": [{"member": "1", "note": "[surface] + H(Me₂amd) → [vacancy] + InF₂(Me₂amd) + HF.", "r²SCAN+rVV10": 4.09, "HSE06-D3(BJ)": 3.6, "rev-vdW-DF2": 3.14, "RPBE": 1.98, "ωB97M-V": 3.91}, {"member": "2", "note": "[surface] + 2 H(Me₂amd) → [vacancy] + InF(Me₂amd)₂ + 2 HF.", "r²SCAN+rVV10": 4.01, "HSE06-D3(BJ)": 3.49, "rev-vdW-DF2": 3.11, "RPBE": 2.16, "ωB97M-V": 3.84}, {"member": "3", "note": "[surface] + 3 H(Me₂amd) → [vacancy] + In(Me₂amd)₃ + 3 HF. Its own record lists a doubt.", "r²SCAN+rVV10": 4.25, "HSE06-D3(BJ)": 3.69, "rev-vdW-DF2": 3.36, "RPBE": 2.7, "ωB97M-V": 4.08}], "agreement": {"margin": 0.03, "all methods but RPBE": {"on_each_member's_sign": {"agree": 3, "disagree": 0}, "on_each_pair's_order": {"agree": 2, "disagree": 0, "too_close_to_tell": 1}}, "all methods": {"on_each_member's_sign": {"agree": 3, "disagree": 0}, "on_each_pair's_order": {"agree": 2, "disagree": 1}}, "HSE06-D3(BJ) against r²SCAN+rVV10": {"on_each_member's_sign": {"agree": 3, "disagree": 0}, "on_each_pair's_order": {"agree": 3, "disagree": 0}, "mean_difference": -0.523, "mean_absolute_difference_as_percent_of_the_mean_size": 12.7, "mean_absolute_difference_in_changes_between_members_as_percent_of_their_mean_size": 29.2}, "rev-vdW-DF2 against r²SCAN+rVV10": {"on_each_member's_sign": {"agree": 3, "disagree": 0}, "on_each_pair's_order": {"agree": 2, "disagree": 0, "too_close_to_tell": 1}, "mean_difference": -0.913, "mean_absolute_difference_as_percent_of_the_mean_size": 22.2, "mean_absolute_difference_in_changes_between_members_as_percent_of_their_mean_size": 25.0}, "ωB97M-V against r²SCAN+rVV10": {"on_each_member's_sign": {"agree": 3, "disagree": 0}, "on_each_pair's_order": {"agree": 3, "disagree": 0}, "mean_difference": -0.173, "mean_absolute_difference_as_percent_of_the_mean_size": 4.2, "mean_absolute_difference_in_changes_between_members_as_percent_of_their_mean_size": 4.2}, "RPBE against r²SCAN+rVV10": {"on_each_member's_sign": {"agree": 3, "disagree": 0}, "on_each_pair's_order": {"agree": 2, "disagree": 1}, "mean_difference": -1.84, "mean_absolute_difference_as_percent_of_the_mean_size": 44.6, "mean_absolute_difference_in_changes_between_members_as_percent_of_their_mean_size": 233.3}}}, {"quantity": "the energy of the whole removal from the bulk crystal, in eV", "methods_and_checks": ["A model of a step in thermal atomic layer etching. Materials and reagents are varied systematically, so this pair needn't be a known or workable etch. Each value is the energy of its equation's right side less the left, so a large positive one is a very unfavourable step. What isn't in square brackets is a gas. Each gas is the one written molecule, though some would condense or form dimers, as those of Al and Ga do strongly. Plane-wave PAW DFT, with no zero-point terms. Learned potentials proposed the structures, r²SCAN+rVV10 converged them, and any other method is a single point on those. RPBE has no dispersion term, so can put a state that dispersion binds, as it does a large adsorbed molecule, far too high. This sort missed our check against the temperatures at which chlorosilanes and TiCl₄ begin to etch fluoride powders, which tests only an order. Over 17 cases, the energy of an atom's whole removal from one flat face in r²SCAN+rVV10 put 28 of 38 like pairs (74%) in the measured order, where the mark was 75% and chance gives 50%. Those cases rest on seven slabs, and no other ligand or sort of surface was tested. With two or more ligands on the atom, one search alone can miss a far lower form. "], "members": [{"member": "1", "note": "[In's share of the crystal] + H(Me₂amd) → InF₂(Me₂amd) + HF.", "r²SCAN+rVV10": 2.9, "HSE06-D3(BJ)": 2.52, "rev-vdW-DF2": 2.23, "RPBE": 1.43, "ωB97M-V": 2.74}, {"member": "2", "note": "[In's share of the crystal] + 2 H(Me₂amd) → InF(Me₂amd)₂ + 2 HF.", "r²SCAN+rVV10": 2.82, "HSE06-D3(BJ)": 2.41, "rev-vdW-DF2": 2.2, "RPBE": 1.61, "ωB97M-V": 2.68}, {"member": "3", "note": "[In's share of the crystal] + 3 H(Me₂amd) → In(Me₂amd)₃ + 3 HF. Its own record lists a doubt.", "r²SCAN+rVV10": 3.06, "HSE06-D3(BJ)": 2.61, "rev-vdW-DF2": 2.45, "RPBE": 2.15, "ωB97M-V": 2.91}], "agreement": {"margin": 0.03, "all methods but RPBE": {"on_each_member's_sign": {"agree": 3, "disagree": 0}, "on_each_pair's_order": {"agree": 2, "disagree": 0, "too_close_to_tell": 1}}, "all methods": {"on_each_member's_sign": {"agree": 3, "disagree": 0}, "on_each_pair's_order": {"agree": 2, "disagree": 1}}, "HSE06-D3(BJ) against r²SCAN+rVV10": {"on_each_member's_sign": {"agree": 3, "disagree": 0}, "on_each_pair's_order": {"agree": 3, "disagree": 0}, "mean_difference": -0.413, "mean_absolute_difference_as_percent_of_the_mean_size": 14.1, "mean_absolute_difference_in_changes_between_members_as_percent_of_their_mean_size": 29.2}, "rev-vdW-DF2 against r²SCAN+rVV10": {"on_each_member's_sign": {"agree": 3, "disagree": 0}, "on_each_pair's_order": {"agree": 2, "disagree": 0, "too_close_to_tell": 1}, "mean_difference": -0.633, "mean_absolute_difference_as_percent_of_the_mean_size": 21.6, "mean_absolute_difference_in_changes_between_members_as_percent_of_their_mean_size": 25.0}, "ωB97M-V against r²SCAN+rVV10": {"on_each_member's_sign": {"agree": 3, "disagree": 0}, "on_each_pair's_order": {"agree": 3, "disagree": 0}, "mean_difference": -0.15, "mean_absolute_difference_as_percent_of_the_mean_size": 5.1, "mean_absolute_difference_in_changes_between_members_as_percent_of_their_mean_size": 8.3}, "RPBE against r²SCAN+rVV10": {"on_each_member's_sign": {"agree": 3, "disagree": 0}, "on_each_pair's_order": {"agree": 2, "disagree": 1}, "mean_difference": -1.2, "mean_absolute_difference_as_percent_of_the_mean_size": 40.9, "mean_absolute_difference_in_changes_between_members_as_percent_of_their_mean_size": 233.3}}}]}